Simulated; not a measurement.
{"formula": "HgIF", "space_group": "P2_1/m", "property": "band gap", "method": {"name": "HSE06, without phonons or spin–orbit coupling, but for the values that name the coupling", "program": "dft", "known_error": "In our tests on 150 semiconductors to which it gave 1 to 4 eV, HSE06 missed the measured gap by 0.3 eV on average, and was up to about 1 eV too narrow in ionic ones."}, "notes": ["HSE06's band edges were sought on its k-mesh, at points where the ground state's bands lie at or near their edges, and where its own levels pointed to a narrower gap. So a place that symmetry doesn't fix is usually taken from those bands, and is only rough.", "The change that spin–orbit coupling makes to the gap is from HSE06 made self-consistent with it.", "In our tests on 16 gaps under 4 eV, HSE06 with the coupling was 0.2 eV narrower than measured on average, and it can be 1 eV narrower in an ionic crystal.", "Coordinates of k are in the reciprocal axes of the conventional cell."], "structure": {"cell": {"a": 4.113, "b": 4.132, "c": 9.128, "beta": 99.05}, "sites": [["Hg", "2e", 0.1874, 0.25, 0.3513], ["I", "2e", 0.6669, 0.25, 0.8362], ["F", "2e", 0.7628, 0.25, 0.4773]], "relaxed_in": "r²SCAN+rVV10", "starting_structure": "a calculated one from the Alexandria database"}, "values": {"band_gap_eV": 1.74, "gap_type": "indirect", "valence_top_at": "near k = (0.19, 0, −0.5)", "conduction_bottom_at": "Γ", "least_direct_gap_eV": 1.93, "least_direct_gap_at": "Γ", "band_gap_with_spin_orbit_eV": 1.52, "least_direct_gap_with_spin_orbit_eV": 1.65}, "ground_state": {"method": "r²SCAN+rVV10", "program": "dft", "energy_above_hull_meV_per_atom": 16, "band_gap_eV": 1.13, "band_gap_with_spin_orbit_eV": 0.94, "magnetic_order": "none"}, "notes_on_the_results": {"notes": ["The remaining notes are on the crystal's structure and ground state.", "The crystal's relaxation began in space group P-1 with 6 atoms in the primitive cell, and ended within 0.03 Å of the higher symmetry of space group P2_1/m."]}, "run_times": {"this_property": ["HSE06 single point with band energies, 2 runs (6 atoms): 7 s (24 k-points, bands at 2 k-points) and 24 s (112 k-points, bands at 5 k-points) on 16 vCPUs (AMD EPYC).", "HSE06+SOC single point with band energies (6 atoms, 24 k-points, bands at 2 k-points): 44 s on 16 vCPUs (AMD EPYC).", "Together these used 20 vCPU-minutes."]}}